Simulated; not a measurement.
{"formula": "Zn4TeSe3", "space_group": "P-43m", "property": "point defect", "of": {"defect": "Li on Zn's site"}, "method": {"name": "r²SCAN+rVV10 supercell at one k-point, searched from several starting structures in PBEsol, corrected for its size, and set against HSE06's band edges, with the energies of the states that are stable or nearly so from a larger supercell of 96 atoms", "program": "VASP 6.6.1, with our DFT code for the band edges and the permittivity, and pydefect 0.10.1 for the correction", "known_error": "Twenty-four acceptors' levels were 0.26 eV from measured ones on average, and mostly too deep, and localised holes were up to 0.8 eV too deep; formation energies were 0.5 eV off for Schottky and Frenkel pairs, nearly all in halides, and a like calculation of neutral oxygen vacancies was 0.8 eV off; those tests had no larger supercell, with which 21 acceptors' error fell from 0.22 to 0.16 eV."}, "notes": ["Charges from +1 to −1 were calculated, in a supercell of 48 atoms whose images lie 10.0 Å apart. There, at one mean-value k-point, away from Γ, VASP relaxed eleven defect structures with PBEsol, and then, with r²SCAN+rVV10, the best at each charge that the defect held. A relaxation stops, often at its first step in the second functional, once it is predicted to gain under 4 meV more in the first or 8 meV in the second, and that gain is counted. One that runs out of steps may have up to 50 meV left. The size correction (after Kumagai and Oba) uses a static permittivity of 9.7.", "The remaining notes are on the crystal's structure and ground state.", "The gap in r²SCAN+rVV10 is typically 20 to 30% too narrow, by our tests.", "With spin–orbit coupling a gap in r²SCAN+rVV10 is usually too narrow, so it needn't be nearer the real one than the gap without."], "caution": "Some of these results are doubtful; see the notes after them.", "structure": {"cell": {"a": 5.754}, "sites": [["Zn", "4e", 0.2591, 0.2591, 0.2591], ["Te", "1a", 0, 0, 0], ["Se", "3c", 0, 0.5, 0.5]], "relaxed_in": "r²SCAN+rVV10", "starting_structure": "an ordered model of a disordered alloy, made by putting other elements into a structure from the Materials Project or the Crystallography Open Database and relaxing it with the learned potential PET-OMat"}, "values": {"host_band_gap_eV": 2.13, "stable_charges": [0, -1], "further_charges_may_be_stable": true, "transition_levels": [{"charges": "0/-1", "above_valence_band_eV": 0.22, "below_conduction_band_eV": 1.91}], "formation_energy_with_fermi_level_at_valence_band_top_eV": {"0": 1.03, "-1": 1.25}, "formation_energy_with_fermi_level_in_mid_gap_eV": 0.19, "growth_for_these_energies": {"favours_the_defect": "most", "chemical_potentials_from_elements_at_0_K_eV": {"Li": -1.84, "Zn": -1.07}, "in_equilibrium_with": ["the phases into which the crystal would decompose, in its place", "elemental Te", "solid ZnSe from the Materials Project", "solid Li₂Se from the Materials Project"]}, "unpaired_electrons": {"0": 1, "-1": 0}}, "ground_state": {"method": "r²SCAN+rVV10", "program": "our DFT code", "energy_above_hull_meV_per_atom": 20, "magnetic_order": "none"}, "notes_on_the_results": {"notes": ["Aligned by the mean electrostatic potential, HSE06's valence-band top lies 0.30 eV below r²SCAN+rVV10's, and its conduction-band bottom 0.26 eV above r²SCAN+rVV10's, whose gap is 1.57 eV with the supercell's settings. These values leave out spin–orbit coupling, which narrows the ground state's gap by 0.17 eV. Unless it is said below, a deep level stays put while those edges move, so its depth changes by that edge's shift.", "With r²SCAN+rVV10, VASP also relaxed the states that are stable or nearly so in a larger supercell, of 96 atoms whose images lie 14.1 Å apart, and corrected them likewise. That changed their energies by −0.07 eV at 0 with the hole trapped and −0.02 eV at −1. The results include those changes, while the structures, the relaxation that follows a capture and any other state's energy are the first cell's. Counting from the valence-band top, the first cell alone gave (0/−1) at 0.17 eV.", "At the level (0/−1) the hole is localised on a single Te (one with 1 Li and 3 Zn neighbours), though it is at the point of spreading. Its energy is taken from the orbital that it empties, in the distorted cell with that orbital filled, since r²SCAN would spread it out, and moves with the valence-band top from r²SCAN to HSE06. It isn't known whether the defect can turn positive, since no starting structure put a second hole into the first one's distortion.", "At a charge of −1, it has 3 Se at 2.48 Å and 1 Te at 2.62 Å, where Zn had 3 Se at 2.46 Å and 1 Te at 2.58 Å. At a charge of 0 the defect has the localised hole. 52% of its orbital is on one Te. The Te's 3 bonds to Zn, of 2.56 Å, lengthen by 0.10 Å, and its bond to Li, of 2.62 Å, lengthens by 0.41 Å. The Te moves 0.27 Å relative to those neighbours.", "These energies put the crystal 20 meV per atom above its competing phases of other formulas, which is within the functional's error, so it is taken as level with them, which narrows the chemical potentials' range or fixes them.", "The following capture's numbers are only for information, and aren't settled, since the carrier is loosely trapped, and in GaN such a one's emission came out 0.8 eV too low. At a charge of 0 the defect can capture an electron from the conduction-band bottom, which frees 1.91 eV. The atoms then move, by 4.3 amu^½ Å in mass-weighted distance, and give 0.55 eV to phonons, so the emission peaks at 1.36 eV. Of that relaxation, 0.06 eV is the correction for the cell's size, mostly for the ions' polarisation beyond it. The motion and its forces are only those within the cell. By the forces that set off that motion, the phonons' mean energy is 24 meV, and so the Huang–Rhys factor is 23. That makes the band 0.27 eV wide at half its height in the cold, and 0.41 eV at 300 K. The two states' parabolas cross 0.85 eV up, which is the classical barrier to capture without light. Any error in HSE06's gap passes into these energies.", "With the Fermi level less than 0.88 eV below the conduction-band bottom its energy is below zero, so it would form until it had pushed the Fermi level back.", "At a charge of 0 the hole is no deeper than so loose a carrier can come out too deep, so it may not be localised at all. In GaN, two holes that spread as far over their neighbours as this one still came out about 0.2 eV too deep in the larger supercell. Only the nearest neighbours are listed, so longer bonds may be left out."]}, "run_times": {"this_property": ["Our DFT code, r²SCAN single point, 2 runs (8 atoms): 8 s (54 k-points) and 8 s (256 k-points) on 4 vCPUs (AMD EPYC).", "Our DFT code, r²SCAN single point with band energies, 3 runs (8 atoms): from 7 s (54 k-points, bands at 3 k-points) to 10 s (54 k-points, bands at 36 k-points) on 4 vCPUs (AMD EPYC), summing to 25 s.", "Our DFT code, HSE06 single point (8 atoms, 54 k-points): 17 s on 16 vCPUs (AMD EPYC).", "Our DFT code, r²SCAN DFPT Γ-point phonons, permittivity and Born charges with their ground state (8 atoms, 5×5×5 k-mesh, 7×7×7 k-mesh for the density and further k-points of its own for the field's response): 40 s on 16 vCPUs (AMD EPYC).", "pydefect, finite-size charge corrections, 15 runs: 2 to 5 s each on 4 vCPUs (AMD EPYC), summing to 40 s.", "Its runs, timed or not, include those on the perfect crystal, and any on an element, but not those behind its hull of competing phases."]}}